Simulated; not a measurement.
{"formula": "MnInO3", "space_group": "P6_3cm", "property": "infrared spectrum", "method": {"name": "r²SCAN+U (U = 1.7 eV on Mn), from the harmonic vibrations at Γ and the Born charges, with those charges from Berry phases, and with the electronic permittivity in HSE06", "program": "dft", "known_error": "In our tests of r²SCAN on 200 measured infrared and Raman lines of 41 crystals, half of the frequencies were within 1.6% and nine in ten within 7%, soft ones worst, but no intensity was compared with a measurement; none of those tests was on a magnet."}, "notes": ["In our tests HSE06's electronic permittivity was 5% below the measured one in MnO, and 7 to 25% below PBEsol+U's in four oxides.", "By symmetry, the optical modes are 15E2, seen in Raman spectra alone; 9A1 + 14E1, seen in both Raman and infrared spectra; and 5A2 + 5B1 + 10B2, seen in neither.", "Only a few kinds of bond are examined in naming a mode's motion, so it may also stretch others.", "The magnetic order has less symmetry than the atoms, and the modes are averaged over its domains, so any splitting that it causes is left out.", "The lines are at their harmonic, transverse frequencies. Stability away from Γ wasn't calculated. Intensities are areas, averaged over directions and for a mole of the formula as it's written. A relative one has the largest as 100, and is null where symmetry forbids the line. Brackets give the direction of the field that is absorbed. Only the main shares of the kinetic energy are given.", "The remaining notes are on the crystal's structure and ground state.", "In our tests on oxides, the gap in r²SCAN with a U missed measured ones by 0.5 eV on average, and was about as often too wide as too narrow.", "r²SCAN+U can choose the wrong magnetic order, or give one to a crystal that really has none."], "caution": "The crystal's structure or ground state is in some doubt; see the notes after the results.", "values": {"infrared_active_lines": 23, "strongest_line_cm-1": 320, "its_intensity_km_per_mol": 1718, "total_intensity_km_per_mol": 4539, "highest_polar_longitudinal_frequency_cm-1": 738, "lines": [{"frequency_cm-1": 39, "symmetry": "B1", "relative_intensity": null, "raman_active": false, "kinetic_energy": "In 74%, O 25%"}, {"frequency_cm-1": 85, "symmetry": "A2", "relative_intensity": null, "raman_active": false, "kinetic_energy": "In 88%"}, {"frequency_cm-1": 89, "symmetry": "E2", "relative_intensity": null, "raman_active": true, "kinetic_energy": "In 86%"}, {"frequency_cm-1": 105, "symmetry": "B2", "relative_intensity": null, "raman_active": false, "kinetic_energy": "In 83%"}, {"frequency_cm-1": 115, "symmetry": "A1 (∥ c)", "relative_intensity": 1, "raman_active": true, "kinetic_energy": "In 85%"}, {"frequency_cm-1": 135, "symmetry": "E2", "relative_intensity": null, "raman_active": true, "kinetic_energy": "Mn 77%, O 23%"}, {"frequency_cm-1": 150, "symmetry": "E1 (⊥ c)", "relative_intensity": 0, "raman_active": true, "kinetic_energy": "Mn 75%, O 16%"}, {"frequency_cm-1": 151, "symmetry": "E2", "relative_intensity": null, "raman_active": true, "kinetic_energy": "Mn 77%, O 16%"}, {"frequency_cm-1": 162, "symmetry": "E1 (⊥ c)", "relative_intensity": 2, "raman_active": true, "kinetic_energy": "Mn 51%, In 39%"}, {"frequency_cm-1": 176, "symmetry": "B2", "relative_intensity": null, "raman_active": false, "kinetic_energy": "In 85%"}, {"frequency_cm-1": 178, "symmetry": "E2", "relative_intensity": null, "raman_active": true, "kinetic_energy": "In 83%"}, {"frequency_cm-1": 184, "symmetry": "E1 (⊥ c)", "relative_intensity": 0, "raman_active": true, "kinetic_energy": "In 77%, Mn 19%"}, {"frequency_cm-1": 189, "symmetry": "B2", "relative_intensity": null, "raman_active": false, "kinetic_energy": "Mn 47%, O 38%"}, {"frequency_cm-1": 201, "symmetry": "A1 (∥ c)", "relative_intensity": 11, "raman_active": true, "kinetic_energy": "O 45%, In 40%, Mn 15%"}, {"frequency_cm-1": 206, "symmetry": "E1 (⊥ c)", "relative_intensity": 0, "raman_active": true, "kinetic_energy": "In 93%"}, {"frequency_cm-1": 210, "symmetry": "E2", "relative_intensity": null, "raman_active": true, "kinetic_energy": "In 92%"}, {"frequency_cm-1": 219, "symmetry": "B1", "relative_intensity": null, "raman_active": false, "kinetic_energy": "O 75%, In 25%"}, {"frequency_cm-1": 235, "symmetry": "A1 (∥ c)", "relative_intensity": 1, "raman_active": true, "kinetic_energy": "O 76%"}, {"frequency_cm-1": 242, "symmetry": "A2", "relative_intensity": null, "raman_active": false, "kinetic_energy": "O 89%"}, {"frequency_cm-1": 257, "symmetry": "B2", "relative_intensity": null, "raman_active": false, "kinetic_energy": "O 61%, Mn 34%"}, {"frequency_cm-1": 269, "symmetry": "E2", "relative_intensity": null, "raman_active": true, "kinetic_energy": "Mn 48%, O 41%"}, {"frequency_cm-1": 280, "symmetry": "E1 (⊥ c)", "relative_intensity": 3, "raman_active": true, "kinetic_energy": "Mn 53%, O 31%, In 15%"}, {"frequency_cm-1": 284, "symmetry": "A2", "relative_intensity": null, "raman_active": false, "kinetic_energy": "Mn 65%, O 27%"}, {"frequency_cm-1": 293, "symmetry": "A1 (∥ c)", "relative_intensity": 2, "raman_active": true, "kinetic_energy": "Mn 79%, O 15%"}, {"frequency_cm-1": 294, "symmetry": "B1", "relative_intensity": null, "raman_active": false, "kinetic_energy": "Mn 93%"}, {"frequency_cm-1": 301, "symmetry": "B2", "relative_intensity": null, "raman_active": false, "kinetic_energy": "O 55%, Mn 38%"}, {"frequency_cm-1": 320, "symmetry": "E1 (⊥ c)", "relative_intensity": 100, "raman_active": true, "kinetic_energy": "O 83%, Mn 16%", "motion": "stretches Mn–O"}, {"frequency_cm-1": 331, "symmetry": "E2", "relative_intensity": null, "raman_active": true, "kinetic_energy": "O 66%, Mn 29%", "motion": "stretches Mn–O"}, {"frequency_cm-1": 357, "symmetry": "E2", "relative_intensity": null, "raman_active": true, "kinetic_energy": "O 87%"}, {"frequency_cm-1": 368, "symmetry": "E1 (⊥ c)", "relative_intensity": 8, "raman_active": true, "kinetic_energy": "O 96%"}, {"frequency_cm-1": 384, "symmetry": "E2", "relative_intensity": null, "raman_active": true, "kinetic_energy": "O 86%"}, {"frequency_cm-1": 386, "symmetry": "E1 (⊥ c)", "relative_intensity": 0, "raman_active": true, "kinetic_energy": "O 85%"}, {"frequency_cm-1": 397, "symmetry": "E1 (⊥ c)", "relative_intensity": 43, "raman_active": true, "kinetic_energy": "O 85%"}, {"frequency_cm-1": 403, "symmetry": "E2", "relative_intensity": null, "raman_active": true, "kinetic_energy": "O 87%"}, {"frequency_cm-1": 406, "symmetry": "B2", "relative_intensity": null, "raman_active": false, "kinetic_energy": "O 76%, Mn 24%"}, {"frequency_cm-1": 409, "symmetry": "E1 (⊥ c)", "relative_intensity": 0, "raman_active": true, "kinetic_energy": "O 87%"}, {"frequency_cm-1": 418, "symmetry": "E2", "relative_intensity": null, "raman_active": true, "kinetic_energy": "O 96%"}, {"frequency_cm-1": 420, "symmetry": "A1 (∥ c)", "relative_intensity": 2, "raman_active": true, "kinetic_energy": "O 65%, Mn 29%"}, {"frequency_cm-1": 435, "symmetry": "A2", "relative_intensity": null, "raman_active": false, "kinetic_energy": "O 80%, Mn 20%"}, {"frequency_cm-1": 444, "symmetry": "B1", "relative_intensity": null, "raman_active": false, "kinetic_energy": "O 100%"}, {"frequency_cm-1": 449, "symmetry": "B2", "relative_intensity": null, "raman_active": false, "kinetic_energy": "O 81%, Mn 18%"}, {"frequency_cm-1": 456, "symmetry": "A1 (∥ c)", "relative_intensity": 13, "raman_active": true, "kinetic_energy": "O 87%"}, {"frequency_cm-1": 464, "symmetry": "A1 (∥ c)", "relative_intensity": 33, "raman_active": true, "kinetic_energy": "O 86%"}, {"frequency_cm-1": 492, "symmetry": "E2", "relative_intensity": null, "raman_active": true, "kinetic_energy": "O 98%", "motion": "stretches Mn–O"}, {"frequency_cm-1": 504, "symmetry": "E1 (⊥ c)", "relative_intensity": 0, "raman_active": true, "kinetic_energy": "O 98%", "motion": "stretches Mn–O"}, {"frequency_cm-1": 505, "symmetry": "B1", "relative_intensity": null, "raman_active": false, "kinetic_energy": "O 94%"}, {"frequency_cm-1": 507, "symmetry": "B2", "relative_intensity": null, "raman_active": false, "kinetic_energy": "O 99%"}, {"frequency_cm-1": 509, "symmetry": "A2", "relative_intensity": null, "raman_active": false, "kinetic_energy": "O 100%"}, {"frequency_cm-1": 517, "symmetry": "E1 (⊥ c)", "relative_intensity": 0, "raman_active": true, "kinetic_energy": "O 99%", "motion": "stretches Mn–O"}, {"frequency_cm-1": 525, "symmetry": "E2", "relative_intensity": null, "raman_active": true, "kinetic_energy": "O 97%", "motion": "stretches Mn–O"}, {"frequency_cm-1": 546, "symmetry": "A1 (∥ c)", "relative_intensity": 42, "raman_active": true, "kinetic_energy": "O 89%", "motion": "stretches Mn–O"}, {"frequency_cm-1": 590, "symmetry": "E2", "relative_intensity": null, "raman_active": true, "kinetic_energy": "O 84%, Mn 16%", "motion": "stretches Mn–O"}, {"frequency_cm-1": 594, "symmetry": "E1 (⊥ c)", "relative_intensity": 0, "raman_active": true, "kinetic_energy": "O 84%, Mn 16%", "motion": "stretches Mn–O"}, {"frequency_cm-1": 626, "symmetry": "E1 (⊥ c)", "relative_intensity": 0, "raman_active": true, "kinetic_energy": "O 99%", "motion": "stretches Mn–O"}, {"frequency_cm-1": 629, "symmetry": "E2", "relative_intensity": null, "raman_active": true, "kinetic_energy": "O 99%", "motion": "stretches Mn–O"}, {"frequency_cm-1": 655, "symmetry": "B2", "relative_intensity": null, "raman_active": false, "kinetic_energy": "O 95%", "motion": "stretches Mn–O"}, {"frequency_cm-1": 669, "symmetry": "A1 (∥ c)", "relative_intensity": 0, "raman_active": true, "kinetic_energy": "O 100%", "motion": "stretches Mn–O"}, {"frequency_cm-1": 731, "symmetry": "B2", "relative_intensity": null, "raman_active": false, "kinetic_energy": "O 79%, Mn 21%", "motion": "stretches Mn–O"}]}, "structure": {"cell": {"a": 5.912, "c": 11.479}, "sites": [["Mn", "6c", 0.3347, 0, 0], ["In", "2a", 0, 0, 0.2281], ["In", "4b", "1/3", "2/3", 0.2633], ["O", "2a", 0, 0, 0.0259], ["O", "4b", "1/3", "2/3", 0.4832], ["O", "6c", 0.3098, 0, 0.8348], ["O", "6c", 0.3589, 0, 0.1646]], "relaxed_in": "r²SCAN+U (U = 1.7 eV on Mn)", "starting_structure": "a calculated one from the Materials Project"}, "measured": ["The measured highest Raman-active phonon that isn't an LO mode is 680 cm⁻¹, at 10 K, by Raman spectroscopy, on a single crystal (Meier et al., arXiv:1912.04942, 2019).", "A measured frequency includes anharmonicity, which a harmonic one leaves out, and a mode that the measurement doesn't see can lie higher."], "ground_state": {"method": "r²SCAN+U", "program": "dft", "energy_above_hull_meV_per_atom": 0, "magnetic_order": "ferrimagnetic", "kind_of_order_is_decided_in_this_method": false}, "notes_on_the_results": {"notes": ["The Born charges, as means over directions and each element's atoms, are 3.64 for Mn, 3.54 for In and −2.39 for O. A line's dipole needn't follow from the mean Born charges, since their principal values run from −3.36 to −1.33 for O.", "The remaining notes are on the crystal's structure and ground state.", "The magnetic order is undecided, since the lowest states are too close to rank with confidence."]}, "run_times": {"this_property": ["r²SCAN+U finite-difference Γ-point phonons with their ground state (30 atoms, 81 k-points, spin-polarised): 28 min on 16 vCPUs (AMD EPYC).", "r²SCAN+U single point with Berry-phase polarisation, 51 runs (30 atoms, 196 k-points, spin-polarised): 56 s to 2.5 min each on 16 vCPUs, summing to 98 min.", "HSE06 single point (30 atoms, 24 k-points, spin-polarised): 7.2 min on 16 vCPUs (AMD EPYC).", "HSE06 DFPT permittivity and Born charges with their ground state (30 atoms, 24 k-points, further k-points of its own for the field's response, spin-polarised): 11 min on 32 vCPUs (AMD EPYC).", "Together these used 42 vCPU-hours."]}}